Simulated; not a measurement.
{"formula": "EuHf(BO3)2", "space_group": "R-3", "property": "effective masses", "method": {"name": "r²SCAN without spin–orbit coupling or phonons, as the bare bands' conductivity masses, averaged over each edge's carriers at 300 K", "program": "The DFT code and BoltzTraP2 26.3.1", "known_error": "We have no test on magnets or on bands as narrow as its holes', whose masses depend strongly on the functional, and whose real carriers often hop as small polarons."}, "notes": ["A carrier's mass is the harmonic mean over directions.", "The distance to the next band is the least at one k-point, among the states within 0.1 eV of the edge.", "A density-of-states mass is that of one band with both spins which would hold as many carriers.", "Spin–orbit coupling on its heavy atoms can change the masses markedly.", "The moments are held in their order, which a real crystal may have lost at 300 K. Another order, even of nearly the same energy, can halve or double a heavy mass.", "Values are capped at 50 mₑ. A heavier mass is only rough, and the interpolation's noise can make it far too light.", "r²SCAN puts europium's filled 4f states too high, so the holes here may be theirs where a real crystal's aren't.", "Coordinates of k are in the reciprocal axes of the conventional cell.", "The remaining notes are on the crystal's structure and ground state.", "r²SCAN can make the volume of a compound of divalent Eu 5% too small.", "r²SCAN puts europium's filled 4f states too high, so the real gap may be much wider than r²SCAN's.", "With spin–orbit coupling a gap in r²SCAN is usually too narrow, so it needn't be nearer the real one than the gap without.", "r²SCAN can choose the wrong magnetic order, or give one to a crystal that really has none."], "caution": "Some of these results are doubtful; see the notes after them.", "structure": {"cell": {"a": 5.032, "c": 16.551}, "sites": [["Eu", "3a", 0, 0, 0], ["Hf", "3b", 0, 0, 0.5], ["B", "6c", 0, 0, 0.2398], ["O", "18f", 0.0363, 0.4263, 0.9077]], "relaxed_in": "r²SCAN", "starting_structure": "a calculated one from the Open Quantum Materials Database"}, "values": {"electron_mass_mₑ": 1.3, "electron_masses_by_direction_mₑ": {"in the ab plane": 1.3, "along c": 1.4}, "electron_density_of_states_mass_mₑ": 1.9, "effective_density_of_conduction_states_at_300_K_per_cm3": 6.4e+19, "conduction_bottom_at": "zone-boundary point k = (0, 0.5, 1)", "distance_to_the_next_conduction_band_of_its_spin_eV": 0.37, "distance_to_the_conduction_bottom_of_the_other_spin_eV": 0.05, "hole_mass_mₑ": "over 50", "hole_masses_by_direction_mₑ": {"in the ab plane": "over 50", "along c": "over 50"}, "hole_density_of_states_mass_mₑ": "over 50", "valence_top_at": "zone-boundary point k = (0, 0.5, 1)", "distance_to_the_next_valence_band_of_its_spin_eV": 0.0, "distance_to_the_valence_top_of_the_other_spin_eV": "over 3"}, "ground_state": {"method": "r²SCAN", "program": "dft", "energy_above_hull_meV_per_atom": 0, "magnetic_order": "ferromagnetic", "kind_of_order_is_decided_in_this_method": false}, "notes_on_the_results": {"notes": ["Holes, whose edge lies at the zone-boundary point k = (0, 0.5, 1): 180 mₑ in the ab plane and 210 along c, with a harmonic mean of 190. Their density-of-states mass, that of one band with both spins which would hold as many carriers as all their valleys do, is 58 mₑ. At the edge's own wavevector, the next band of its spin lies 0.01 eV lower. Among the states within 0.1 eV of the edge, that vertical distance falls to zero. The other spin's edge lies about 4.63 eV lower.", "HSE06 puts the conduction bottom at Γ, so the electrons' masses may differ from these.", "The gap of these bands, 1.20 eV, is well under HSE06's, 3.34, so their edges may be other states than the real ones, or have other shapes.", "The remaining notes are on the crystal's structure and ground state.", "The magnetic order is undecided, since the lowest states are too close to rank with confidence.", "The gap depends on the order: in r²SCAN and on the same k-points, another state, with opposed spins and no net moment, has a gap that is 0.06 eV wider."]}, "run_times": {"this_property": ["r²SCAN single point with band energies, 5 runs (10 atoms, 400 k-points, spin-polarised): from 12 s (bands at 78 k-points) to 35 s (bands at 320 k-points) on 16 vCPUs (Intel Xeon), summing to 1.9 min.", "BoltzTraP2, band interpolation and Boltzmann transport (10 atoms, 13 bands, 452 irreducible k-points): 14 s on 4 vCPUs (AMD EPYC).", "Together these used 31 vCPU-minutes."]}}